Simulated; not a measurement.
{"material": "an amorphous solid of 65.0% SiO₂, 5.0% B₂O₃, 17.6% K₂O, 7.5% CaO, 4.9% MgO by moles", "nominal_atomic_percent": {"B": 3.36, "Ca": 2.52, "K": 11.83, "Mg": 1.65, "O": 58.8, "Si": 21.84}, "how_its_cells_were_made": "The learned potential PET-MAD-S 1.6 cooled 6 melts of about 101 atoms (starting temperature 3700 to 4400 K) at 100 to 120 K/ps, with its pressure corrected to DFT's, to 45% of their starting temperature, and then to 300 K in a few ps. VASP, in r²SCAN+rVV10 without spin, then relaxed each glass's atoms and volume at 0 K. Springs kept the hot anions from pairing. So fast a quench leaves more disorder than a real glass has, and the composition may really crystallise or unmix.", "cell": "Number 1 of 6. One cell's values scatter about the glass's.", "atoms_in_the_cell": {"B": 4, "Ca": 2, "K": 12, "Mg": 2, "O": 60, "Si": 22}, "structure": {"method": "A learned potential's quench, last relaxed in r²SCAN+rVV10 by our DFT code.", "cubic_cell_side_angstrom": 11.664, "positions_angstrom": {"B": [[9.73, 1.46, 3.62], [11.02, 6.85, 9.5], [2.5, 2.96, 7.81], [0.67, 5.98, 5.3]], "Ca": [[3.02, 4.49, 5.45], [2.71, 2.95, 10.92]], "K": [[9.53, 7.25, 6.76], [9.64, 5.0, 3.84], [10.53, 0.3, 10.03], [5.38, 5.08, 1.07], [5.4, 0.78, 8.36], [0.44, 9.11, 3.57], [1.18, 2.6, 3.01], [1.5, 6.03, 1.94], [11.33, 2.77, 6.27], [8.15, 10.24, 3.42], [8.9, 7.92, 0.35], [3.12, 8.68, 7.48]], "Mg": [[3.11, 0.95, 5.45], [5.13, 4.1, 8.4]], "O": [[8.32, 3.1, 1.52], [3.55, 6.13, 4.08], [2.11, 7.73, 11.2], [9.15, 4.17, 8.36], [6.65, 1.61, 4.8], [0.87, 4.75, 4.77], [4.99, 9.6, 0.75], [2.98, 5.18, 11.3], [2.59, 6.42, 8.93], [8.38, 0.9, 11.6], [4.29, 8.6, 5.11], [2.23, 2.1, 6.82], [9.14, 9.69, 6.36], [7.22, 9.99, 8.26], [10.46, 2.53, 3.76], [3.37, 11.17, 11.09], [1.34, 1.06, 10.53], [4.85, 5.1, 6.72], [7.93, 5.76, 1.62], [5.59, 7.71, 8.17], [4.89, 9.73, 9.58], [1.98, 0.21, 3.98], [1.57, 0.01, 1.33], [8.61, 2.81, 6.24], [1.62, 6.29, 6.47], [4.24, 11.11, 5.91], [9.37, 0.84, 2.41], [3.04, 9.88, 2.5], [0.01, 6.17, 8.5], [6.23, 4.17, 4.65], [3.89, 0.75, 2.27], [10.54, 2.15, 0.41], [6.11, 11.41, 10.89], [6.38, 0.65, 1.59], [4.89, 7.86, 2.68], [5.4, 10.28, 3.47], [1.6, 4.11, 7.91], [11.45, 6.91, 4.96], [10.96, 3.99, 10.28], [8.43, 4.41, 10.95], [4.12, 2.53, 4.87], [6.06, 6.73, 4.9], [0.93, 10.12, 10.95], [6.58, 9.89, 5.71], [4.61, 2.34, 0.24], [4.52, 7.15, 10.55], [7.55, 5.23, 6.6], [6.65, 3.02, 7.92], [0.01, 8.27, 1.09], [6.91, 7.99, 10.12], [3.55, 2.97, 8.67], [11.45, 8.0, 10.06], [7.74, 0.33, 6.83], [7.87, 10.15, 0.9], [9.16, 0.77, 4.72], [1.07, 3.62, 0.69], [9.78, 6.33, 9.83], [10.33, 4.7, 1.05], [6.11, 5.3, 9.53], [5.49, 2.8, 2.66]], "Si": [[5.09, 10.05, 5.09], [4.65, 7.25, 4.21], [5.59, 2.74, 4.27], [1.48, 5.72, 7.98], [0.69, 8.54, 11.36], [8.01, 1.41, 5.65], [8.67, 4.59, 0.91], [5.8, 6.82, 9.61], [7.78, 10.34, 6.74], [6.23, 8.99, 8.99], [2.61, 11.48, 2.57], [6.11, 5.35, 5.77], [7.22, 11.49, 0.45], [1.78, 11.47, 11.36], [11.25, 3.61, 0.21], [4.61, 9.42, 2.31], [5.08, 1.64, 1.57], [4.8, 10.46, 11.05], [3.01, 6.55, 10.54], [9.13, 1.76, 1.09], [7.9, 3.8, 7.36], [9.55, 4.69, 9.83]]}}, "density": {"method": "The volume that VASP's r²SCAN+rVV10 gave after the learned potential's quench.", "known_error": "It was 4% from the measured density (root mean square) in 45 oxide glasses and dense films.", "g_per_cm3": 2.32}, "thermal_conductivity": {"method": "Calculated by the harmonic theory of Allen and Feldman, in r²SCAN+rVV10 without spin, by our plane-wave PAW DFT code. That relaxed the cell's atoms again at its volume, to 0.003 eV/Å, and found its force constants by perturbation theory, at 500 eV and Γ. They were interpolated to 4×4×4 wavevectors, with the long-ranged forces of the Born charges. A mode's diffusivity sums its couplings to the others by the heat flux, and we gave that sum's delta function a Gaussian's standard deviation of 1.3 meV, which is four spacings of the lower half of the modes. The modes have Bose–Einstein statistics, and the structure is frozen at every temperature. Anharmonicity, the long free paths of sound waves, any electrons' heat and a film's interfaces are left out.", "known_error": "It usually reads low, and it failed its check on films. For about 55 bulk oxide glasses at room temperature, it gave a median 0.8 of the measured value, and 0.65 to 1.1 for eight in ten. About a quarter of those were measured as diffusivities, which we multiplied by our own heat capacities. For 19 oxide and nitride films the median was 0.8 too, but that range was 0.5 to 1.6, and it predicted the changes between one laboratory's films no better than assuming none. In–Zn and In–Ga–Zn oxides read 0.45 to 0.75, and no oxide of Hf or Zr could be checked. Other temperatures are nearly unchecked, and the cold values can be much lower still, as Si₃N₄'s was at 100 K.", "cautions": ["Some of these results are doubtful; see the notes after them."], "at_300_k_w_per_m_k": 0.569, "along_x_y_and_z_at_300_k_w_per_m_k": [0.473, 0.649, 0.586], "by_temperature_w_per_m_k": {"100 K": 0.334, "150 K": 0.428, "200 K": 0.49, "250 K": 0.535, "300 K": 0.569, "400 K": 0.617, "500 K": 0.648, "600 K": 0.668}, "notes_on_the_results": {"cautions": ["In this cell, some interpolated modes away from Γ are imaginary, and are left out."]}}, "dielectric_response": {"method": "Perturbation theory in r²SCAN+rVV10 by our DFT code, on a shifted 2×2×2 mesh, with the ions' part from the harmonic modes at Γ. One soft mode can dominate that part in a cell.", "known_error": "These weren't themselves checked against measurements. In 356 oxide cells both constants were a median 2% above those of a method in VASP, whose static constant erred by about 25% against measured oxides. That one was 1.6 to 1.8 times too high for five of nine films with much La or Zr, and only 0.4 to 0.6 of the four highest measured constants, those of Nb₂O₅, SrTa₂O₆, LaLuO₃ and a bismuth borate.", "electronic_dielectric_constant": 2.23, "static_dielectric_constant": 6.15, "mean_born_charges_e": {"B": 1.97, "Ca": 2.21, "K": 1.17, "Mg": 1.87, "O": -1.59, "Si": 2.98}}, "run_times": ["r²SCAN+rVV10 relaxation, perturbation theory with a field and Allen–Feldman sums in our DFT code (102 atoms): 517 s on 16 vCPUs (AMD EPYC)."]}